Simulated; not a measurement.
{"formula": "Li3Ce2PaSe6", "space_group": "C2/m", "property": "altermagnetism and spin splitting", "method": {"name": "r²SCAN", "program": "dft", "known_error": "Its classing of a given order agreed with a second analysis for all 137 antiferromagnets in our tests, so it is as sure as the calculated order and structure."}, "notes": ["The values leave out spin–orbit coupling.", "The remaining notes are on the crystal's structure and ground state.", "Few compounds of Pa have been made, so a missing competing phase is likelier than usual.", "r²SCAN leaves the 4f electron of trivalent Ce at the Fermi level, which can make an insulator a metal. A partly filled 4f shell has several states in r²SCAN, and a calculation can end in one that is up to 0.1 eV per atom above the lowest.", "A partly filled 5f shell has several states in r²SCAN, and a calculation can end in one that is up to 0.1 eV per atom above the lowest, with another gap and another ranking of the magnetic orders.", "The moments on protactinium are the spins alone, without the orbital moment, which opposes the spin and is usually as large or larger. The real moments on protactinium, and their order, may be quite different, or they may vanish.", "r²SCAN puts the filled 5f levels of protactinium too high and the empty ones too low, which can close a gap.", "r²SCAN can give a metal moments that are too large, or that the real one lacks, and can choose the wrong order."], "caution": "The crystal's structure or ground state is in some doubt; see the notes after the results.", "values": {"is_altermagnet": false, "largest_spin_moment_within_a_sphere_μB": 1.23}, "structure": {"cell": {"a": 7.293, "b": 12.631, "c": 6.97, "beta": 110.38}, "sites": [["Li", "2a", 0, 0, 0], ["Li", "4g", 0, 0.339, 0], ["Ce", "4h", 0, 0.1683, 0.5], ["Pa", "2d", 0, 0.5, 0.5], ["Se", "4i", 0.2595, 0, 0.7561], ["Se", "8j", 0.2494, 0.3384, 0.761]], "relaxed_in": "r²SCAN", "starting_structure": "a calculated one from the Alexandria database"}, "ground_state": {"method": "r²SCAN", "program": "dft", "energy_above_hull_meV_per_atom": 31, "magnetic_order": "antiferromagnetic"}, "notes_on_the_results": {"notes": ["In the calculated order, Pa spins are parallel out to 6.97 Å, and opposed in 2/3 of the Pa–Pa pairs at 7.29 Å and in all at 8.15 Å. In the calculated order, Ce spins are opposed in half of the Ce–Ce pairs at 4.19 Å and in all at 4.25 Å. The real crystal's pattern can be another.", "It isn't an altermagnet, since a translation takes one spin's atoms to the other's, which makes the two spins' bands the same at every k-point. None of the orders that were searched is one.", "The remaining notes are on the crystal's structure and ground state.", "In its magnetic order, a distortion shifts atoms by up to 0.02 Å, which is averaged out in the structure that is given."]}}